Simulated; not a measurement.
{"compound": "Hf(C11H19NSi)Cl2", "formula": "C11H19Cl2HfNSi", "g_per_mol": 442.8, "ligands_with_charges_guessed_from_their_bond_lengths": {"C11H19NSi": "CC(C)(C)[N-][Si](C)(C)c1ccc[cH-]1, bound by 5 C and 1 N in the start", "Cl": "[Cl-], bound by 1 Cl in the start"}, "crystal": "This packing is hypothetical. The start is the measured structure of Ti(C11H19NSi)Cl2 (at 150 K, Erben et al., 2005, doi:10.1107/S1600536804031332; COD 2204986), with its Ti replaced by Hf. A real crystal of the compound, if there is one, may pack or join in another way, which would probably make it less volatile. Some of its sites were disordered, and only one of each was kept. As it's used here, it's in P-1 and is made of molecules, with 2 C11H19Cl2HfNSi in a primitive cell.", "method": "Plane-wave PAW DFT in VASP 6.6.1, at 520 eV, without spin–orbit coupling. rev-vdW-DF2 relaxed the crystal, with its cell and in its starting symmetry unless a mode at Γ proved clearly unstable, and the free molecule. r²SCAN-D4, r²SCAN+rVV10 and, in all but the dearest crystals, PBE0-D4 are single points on those structures. The compound is taken to stay this crystal and to evaporate whole: melting, other crystal forms, the loss of a ligand and decomposition weren't calculated, so a value doesn't show that it can be sublimed. Each molecule is in a cube that keeps it over 9 Å from its images, with a dipole correction. The crystal's k-mesh is 2×2×2 for its energies, in a primitive cell of 8.3×8.4×12.9 Å. PBE0's exact exchange is cut off at 7 Å in both phases. No larger or smaller molecule was tried in the vapour. Its vibrations weren't calculated, so it has no vapour pressure, and the crystal's stability is untested.", "known_errors": ["In a check against measurements, rev-vdW-DF2 met our marks for enthalpies and temperatures, but missed our mark for changes between like compounds. They're mostly halides, carbonyls, cyclopentadienyls and β-diketonates, with no amide or alkoxide. Some vibrations, single points and gases' shapes were redone after its first scores.", "On 69 measured crystals the enthalpy's mean error was 13% in rev-vdW-DF2, 13% in r²SCAN-D4, 19% in r²SCAN+rVV10 and 11% in PBE0-D4, with biases of +8%, +3%, +17% and +3%. Part of that is the measurements', as two of one compound differ by 13% on average, in the 39 that have several. In rev-vdW-DF2 the change between 92 like pairs was off by 14 kJ/mol (81% of its mean size), with the right sign in 40 of the 53 changes of 10 kJ/mol or more.", "On 29, the kelvins at which a measured pressure is reached were off by 8%, 12%, 8% and 12%, in that order of methods, and the pressures by a mean 1.0, 1.6, 1.0 and 1.7 powers of ten. For the 16 metal-organics, hypothetical packings included, log10 of the calculated pressure over the measured one averaged +1.2, +1.9, +0.1 and +2.4, and 9 M(acac)3's entropies of sublimation were 12 to 20% too high, which r²SCAN+rVV10's high enthalpies offset.", "Hypothetical packings were off by 24% in 25 enthalpies and 15% in 6 temperatures, in rev-vdW-DF2. The worst temperature, ZrBr4's, was off by -44%.", "A second DFT program, our DFT code, repeated 44 early crystals' static energies on the same structures. It differed by a mean 1.5% in r²SCAN+rVV10, but was always lower in rev-vdW-DF2: by 4 to 7% for compounds with carbon, and by up to 18% for halides.", "In small crystals, 680 eV (six tested) or finer grids (five) moved the static energies by 0.6% at most. Another 3 Å on the least vacuum and the mesh's least repeat (eleven) moved them by up to 0.3%, or 2% in SbI3. A larger cell for the vibrations moved six crystals' entropies by up to 1.6%, and their lowest optical modes by up to 7%, but in 39 whose first cell had forces of over 0.04 eV/Å it moved the entropy by up to 6%, and in 17 of those a low mode by 10 to 58%. ", "For a random 30 early molecules of over 35 atoms, a longer search of the gas's shapes, from another seed, gained at most 0.6 kJ/mol (0.3% of the static energy). "], "spin": {"net_unpaired_electrons": "0", "about": "No other spin of the crystal's own molecule was calculated."}, "sublimation": [{"change": "Hf(C11H19NSi)Cl2, crystal → Hf(C11H19NSi)Cl2, gas", "static_energy_kJ_per_mol": {"rev-vdW-DF2": 106.3, "r²SCAN-D4": 88.9, "r²SCAN+rVV10": 104.8, "PBE0-D4": 92.4, "range": "17.4 kJ/mol, 18% of their mean size"}, "enthalpy_at_298_K_kJ_per_mol_guessed_as_2RT_less": {"rev-vdW-DF2": 101.3, "r²SCAN-D4": 83.9, "r²SCAN+rVV10": 99.8, "PBE0-D4": 87.4, "range": "17.4 kJ/mol, 19% of their mean size"}}], "parts_of_the_first_static_energy_kJ_per_mol": {"parting_the_rigid_molecules_in_rev-vdW-DF2": 109.9, "their_relaxing_in_the_gas_in_rev-vdW-DF2": -3.6, "the_D4_term_of_r²SCAN-D4": 58.4, "the_D4_term_of_PBE0-D4": 95.8}, "in_rev-vdW-DF2": {"mean_bonds_Å": {"relaxed_crystal": {"Hf–Cl": 2.383, "Hf–N": 2.039, "Hf–C": 2.468}, "gas": {"Hf–Cl": 2.365, "Hf–N": 2.043, "Hf–C": 2.478}}, "crystal": {"density_g_per_cm3": 1.938, "short_contacts_between_molecules_Å": {"Cl···H": 2.72, "C···C": 3.33, "H···H": 2.22}, "space_group": "P-1", "hall_symbol": "-P 1", "cell_Å_and_degrees": [8.308, 8.383, 12.858, 74.236, 89.577, 62.73], "fractional_sites": "Hf 0.6344 0.3597 0.8205; Cl 0.4238 0.6850 0.7433; Cl 0.8708 0.3510 0.9298; Si 0.7204 0.0443 0.7210; N 0.7539 0.2432 0.7020; C 0.8341 0.4966 0.6241; C 0.7960 0.3189 0.5070; C 0.0649 0.1595 0.6542; C 0.8611 0.3034 0.6226; C 0.5794 0.0547 0.6042; C 0.9318 0.8106 0.7684; C 0.5391 0.2034 0.9870; C 0.3780 0.3203 0.9100; C 0.6643 0.0649 0.9418; C 0.4049 0.2535 0.8177; C 0.5834 0.0939 0.8357; H 0.8821 0.4911 0.7055; H 0.6894 0.6043 0.6009; H 0.9137 0.5428 0.5661; H 0.6479 0.4145 0.4843; H 0.8235 0.1806 0.5002; H 0.8676 0.3736 0.4466; H 0.1479 0.2049 0.5986; H 0.0904 0.0207 0.6501; H 0.1129 0.1427 0.7382; H 0.4593 0.1947 0.5715; H 0.6574 0.0223 0.5363; H 0.5305 0.9502 0.6327; H 0.0086 0.7734 0.7009; H 0.8923 0.7007 0.8055; H 0.0251 0.8073 0.8304; H 0.5621 0.2176 0.0666; H 0.2566 0.4403 0.9202; H 0.8030 0.9585 0.9799; H 0.3088 0.3192 0.7426"}, "gas": {"Hf(C11H19NSi)Cl2": {"search": "The learned potential OrbMol-v2 relaxed 16 shaken starts, with any groups turned, and no other isomer tried. DFT relaxed the shape that it has in the crystal's start, and the potential's lowest. They ended within 0.3 kJ/mol.", "ligand_atoms_at_bonding_distance": "Hf has 5 C and 2 Cl and 1 N", "dipole_D": 3.24, "structure_Å": "Hf 0.054 0.029 0.704; Cl -0.093 -2.009 1.897; Cl -1.468 1.550 1.686; Si 0.806 0.124 -2.239; N -0.569 -0.265 -1.219; C -1.878 -1.547 -2.893; C -2.709 0.662 -2.026; C -2.681 -1.354 -0.538; C -1.943 -0.623 -1.668; C 1.573 -1.331 -3.143; C 0.544 1.555 -3.423; C 1.964 1.547 1.351; C 2.464 0.219 1.434; C 1.609 1.792 -0.001; C 2.417 -0.345 0.133; C 1.879 0.619 -0.780; H -1.410 -1.040 -3.753; H -2.892 -1.848 -3.199; H -1.300 -2.456 -2.666; H -2.217 1.199 -2.850; H -2.759 1.333 -1.155; H -3.738 0.423 -2.340; H -3.709 -1.598 -0.847; H -2.759 -0.723 0.365; H -2.167 -2.289 -0.270; H 2.579 -1.054 -3.499; H 1.674 -2.206 -2.483; H 0.980 -1.637 -4.017; H -0.141 1.289 -4.243; H 1.508 1.842 -3.876; H 0.131 2.438 -2.911; H 1.855 2.243 2.180; H 2.803 -0.282 2.339; H 1.134 2.701 -0.370; H 2.675 -1.374 -0.114"}}}, "run_times": ["r²SCAN single point on a molecule, to choose its spin, in VASP (35 atoms): 57 s on 16 vCPUs (Intel Xeon).", "rev-vdW-DF2 relaxation of a crystal and its cell in VASP (70 atoms): 879 s on 16 vCPUs (Intel Xeon).", "single points on a crystal, up to r²SCAN+rVV10, in VASP (70 atoms): 393 s on 16 vCPUs (AMD EPYC).", "single points on a crystal, up to PBE0, in VASP (70 atoms): 1,992 s on 16 vCPUs (AMD EPYC).", "rev-vdW-DF2 single point on a molecule in its crystal's shape, in VASP (35 atoms): 104 s on 16 vCPUs (AMD EPYC).", "a search of a molecule's shapes, with the learned potential OrbMol-v2 (35 atoms): 44 s on 8 vCPUs (Intel Xeon).", "rev-vdW-DF2 relaxation of a molecule in VASP, 2 runs (35 atoms): 497 to 806 s each on 16 vCPUs (AMD EPYC).", "single points on a molecule, up to r²SCAN+rVV10, in VASP (35 atoms): 366 s on 16 vCPUs (AMD EPYC).", "single points on a molecule, up to PBE0, in VASP (35 atoms): 182 s on 16 vCPUs (AMD EPYC)."]}